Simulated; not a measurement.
{"layers_of": "HCOO", "formula": "CHO2", "series": "Only the coverage changes.", "face": "Mo(111)", "about": "Part of a network of reactions for the thermal atomic layer deposition of Mo on itself. The slab was cut from the crystal at rev-vdW-DF2's lattice (a = 3.149 Å), and is 9.7 Å thick, with its lowest 50% of atoms held. In rev-vdW-DF2 its surface energy is 8% above that of the lowest face that was tried, (110). In rev-vdW-DF2's tests of this slab with Cl, CO and an adatom, a finer k-mesh than the energies' moved an energy of adsorption by up to 0.03 eV (1.5%), a wider cell (where the site was the same) by 0.010 eV (0.6%), and more held layers by 0.06 eV (3.7%), where the percentages are of those energies' mean size.", "method": "Plane-wave PAW DFT in our DFT code. rev-vdW-DF2 made the structures and vibrations, from starts that learned potentials proposed, and r²SCAN+rVV10, optB88-vdW and RPBE are single points on those structures. optB88-vdW is close kin to rev-vdW-DF2, so their agreement shows little. RPBE has no dispersion, so it binds large fragments too weakly, to the slab and to each other. A star marks what is adsorbed. Energies are electronic, with no zero-point energy unless they say so. PET-MAD ran with D3 dispersion. The slab is Mo84, with its lowest 42 atoms held, in a cell of 1.20 nm² by 27.5 Å, with a dipole correction. Its k-mesh is 2×2 shifted for structures and 3×3 shifted for energies, which are extrapolated from a Gaussian smearing of 0.2 eV. Each energy had a search for lower electronic states. rev-vdW-DF2's also tested for a magnet, and the other methods have spin only where it found one. Each layer is the lowest that was found with every copy whole and touching the slab, and with no atom of the slab over about 1.8 Å from its site. It has to repeat with the cell, so an order that doesn't fit is missed. Copies may not come within bonding distance, of about 1.25 single bonds, except by metal, Si or B atoms, or as bare P. Nothing here tests a layer against breaking up, or against a compound of the film.", "known_errors": ["Against 9 binding energies of H, O and small molecules on Ru, Rh and Ir, derived from measurements, the mean absolute error was 0.33 eV (29% of the mean size) in rev-vdW-DF2, 0.49 (43%) in r²SCAN+rVV10, 0.33 (29%) in optB88-vdW and 0.29 (25%) in RPBE. In rev-vdW-DF2, all of them were too strong. RPBE's error is mostly that of NH₃ and two alkanes, which it binds too weakly or not at all. In rev-vdW-DF2, 7 differences between them of over 0.2 eV (0.61 on average) were 25% off, and 100% had the right sign. So rev-vdW-DF2 missed our pass mark (0.2 eV and 25%, with differences under 50% off and 85% right in sign). Trends between faces are barely tested. No measured case had a halogen, a precursor or a large ligand, or was on Mo or a compound.", "Against the 7 densest layers seen in vacuum on Ru and Rh, the mean absolute error was 0.10 of a layer (17% of the mean size) in rev-vdW-DF2, 0.14 (23%) in r²SCAN+rVV10, 0.10 (17%) in optB88-vdW and 0.08 (14%) in RPBE. Ours end where one more molecule binds by under 30 kT, partly at assumed temperatures, and Cl's and Br's were 56% and 31% too dense in rev-vdW-DF2, though slow sticking may limit the measured ones. Against 2 measured falls of binding with coverage on Ru, the mean absolute error was 0.18 eV (41% of the mean size) in rev-vdW-DF2, 0.15 (34%) in r²SCAN+rVV10, 0.18 (40%) in optB88-vdW and 0.07 (16%) in RPBE. So rev-vdW-DF2 met our pass mark (20% in the layers, and 0.2 eV and 50% in the falls). No measured case was of a large ligand, or on Mo or a compound.", "For 42 random fragments and faces, a search twice as long from another seed differed by 0.010 eV a copy on average over 216 counts (4% of their mean change with coverage), and 0.24 at worst, where no atom of the slab had moved by over 0.8 Å. Where one had, it was 0.037 eV a copy on average over 69 counts (11% of their mean change with coverage), and 0.23 at worst.", "In 54 random cases with no spin in the narrower cells, VASP's r²SCAN+rVV10 gave the changes in a copy's mean energy with coverage within 0.011 eV of this program's on average (2.4% of their mean size), and 0.05 eV at worst."], "search": "At each count the learned potential PET-MAD began 48 to 112 relaxations, of ordered and random arrangements and of changes to the lowest. Another learned potential also ranked the lowest, with short anneals. DFT relaxed up to 4 of each count, and a lower one may exist.", "reaction": "2 H2O(g) + CH4(g) → HCOO* + 3.5 H2(g)", "how_to_read": "A further copy's energy is the mean for those added since the row before. Structures have z from the clean slab's highest atom, and leave out H. Distances between copies leave out H. Only the last listed copy vibrates, with everything else still, and it needn't be a typical one.", "clean_face_in_rev-vdW-DF2": {"sides_Å": [[11.78, 0.0], [-5.89, 10.2]], "repeats_of_its_smallest_cell": 7, "work_function_eV": 4.27, "highest_atoms_Å": "Mo 2.52 6.31 -1.44; Mo 5.88 3.40 -1.44; Mo 9.25 0.48 -1.44; Mo -1.69 4.86 -1.44; Mo 1.68 1.94 -1.44; Mo -0.85 9.23 -1.44; Mo 6.72 7.77 -1.44; Mo -0.01 6.80 -0.72; Mo 3.36 3.88 -0.72; Mo 6.73 0.97 -0.72; Mo 7.57 5.34 -0.72; Mo -0.85 2.43 -0.72; Mo -3.37 9.71 -0.72; Mo 4.20 8.26 -0.72; Mo 1.67 8.74 0.00; Mo 5.04 5.83 0.00; Mo 8.41 2.91 0.00; Mo -2.53 7.28 0.00; Mo 0.83 4.37 0.00; Mo 4.20 1.45 0.00; Mo -0.01 0.00 0.00"}, "layers": [{"copies": 1, "per_nm²": 0.8, "each_further_copy_eV": {"rev-vdW-DF2": -0.25, "r²SCAN+rVV10": -0.23, "optB88-vdW": -0.41, "RPBE": 0.62, "range": "1.03 eV, 273% of their mean size (0.18 eV without RPBE)", "signs": "differ, but only by RPBE's"}, "in_rev-vdW-DF2": {"copies_by_their_bonds": {"O to 1 Mo; O to 2 Mo": 1}, "bonds_to_the_slab_Å": {"O–Mo": "2.14 to 2.25"}, "mean_bader_charge_e": -0.76, "work_function_eV": 3.99, "largest_move_of_a_slab_atom_Å": 0.12, "the_last_copy's_wavenumbers_cm-1": "77 129 180 248 290 308 726 925 1239 1322 1485 2977", "structure_Å": "O 6.78 5.58 1.42; C 7.33 6.39 2.26; O 8.40 7.01 2.02"}}, {"copies": 3, "per_nm²": 2.5, "each_further_copy_eV": {"rev-vdW-DF2": -0.35, "r²SCAN+rVV10": -0.34, "optB88-vdW": -0.52, "RPBE": 0.55, "range": "1.07 eV, 243% of their mean size (0.18 eV without RPBE)", "signs": "differ, but only by RPBE's"}, "mean_of_all_copies_eV": {"rev-vdW-DF2": -0.32, "r²SCAN+rVV10": -0.3, "optB88-vdW": -0.48, "RPBE": 0.58}, "in_rev-vdW-DF2": {"copies_by_their_bonds": {"O to 1 Mo; O to 2 Mo": 3}, "bonds_to_the_slab_Å": {"O–Mo": "2.14 to 2.25"}, "to_the_nearest_other_copy_Å": "3.40 to 3.44", "mean_bader_charge_e": -0.77, "work_function_eV": 3.56, "largest_move_of_a_slab_atom_Å": 0.12, "the_last_copy's_wavenumbers_cm-1": "74 128 184 245 282 310 726 907 1237 1315 1475 2971", "structure_Å": "O 1.53 7.87 2.02; C 1.09 6.71 2.24; O 0.37 6.05 1.40; O 4.74 8.81 1.41; C 5.04 7.91 2.28; O 5.03 6.67 2.04; O -2.72 10.26 1.41; C -2.24 9.39 2.23; O -2.28 8.15 2.02"}}, {"copies": 6, "per_nm²": 5.0, "each_further_copy_eV": {"rev-vdW-DF2": -0.3, "r²SCAN+rVV10": -0.31, "optB88-vdW": -0.48, "RPBE": 0.7, "range": "1.18 eV, 264% of their mean size (0.18 eV without RPBE)", "signs": "differ, but only by RPBE's"}, "mean_of_all_copies_eV": {"rev-vdW-DF2": -0.31, "r²SCAN+rVV10": -0.3, "optB88-vdW": -0.48, "RPBE": 0.64}, "in_rev-vdW-DF2": {"copies_by_their_bonds": {"O to 1 Mo; O to 2 Mo": 6}, "bonds_to_the_slab_Å": {"O–Mo": "2.14 to 2.26"}, "to_the_nearest_other_copy_Å": "2.88 to 2.91", "mean_bader_charge_e": -0.75, "work_function_eV": 3.13, "largest_move_of_a_slab_atom_Å": 0.14, "the_last_copy's_wavenumbers_cm-1": "91 149 194 255 284 314 731 910 1250 1325 1505 2952", "structure_Å": "O -0.29 2.99 1.42; C 0.28 2.16 2.23; O 0.39 0.93 2.03; O 4.69 8.77 1.42; C 5.09 7.90 2.28; O 5.13 6.66 2.05; O 7.86 4.65 1.42; C 8.66 5.22 2.26; O 9.19 6.33 2.06; O 8.50 1.88 2.03; C 7.92 0.79 2.24; O 7.06 0.27 1.43; O -1.98 10.91 2.05; C -2.46 9.77 2.28; O -3.13 9.09 1.43; O 0.40 6.04 1.43; C 1.26 6.58 2.22; O 1.79 7.70 2.02"}}, {"copies": 7, "per_nm²": 5.8, "each_further_copy_eV": {"rev-vdW-DF2": 0.02, "r²SCAN+rVV10": -0.01, "optB88-vdW": -0.15, "RPBE": 1.21, "range": "1.36 eV, 391% of their mean size (0.17 eV without RPBE)", "signs": "differ, but only by RPBE's"}, "mean_of_all_copies_eV": {"rev-vdW-DF2": -0.26, "r²SCAN+rVV10": -0.26, "optB88-vdW": -0.43, "RPBE": 0.72}, "in_rev-vdW-DF2": {"copies_by_their_bonds": {"O to 1 Mo; O to 2 Mo": 7}, "bonds_to_the_slab_Å": {"O–Mo": "2.19 to 2.22"}, "to_the_nearest_other_copy_Å": "2.81 to 2.82", "mean_bader_charge_e": -0.73, "work_function_eV": 3.04, "largest_move_of_a_slab_atom_Å": 0.12, "the_last_copy's_wavenumbers_cm-1": "97 149 195 262 293 313 737 929 1257 1315 1511 2958", "structure_Å": "O 1.68 7.80 2.06; C 1.17 6.67 2.25; O 0.35 6.12 1.42; O -1.69 10.71 2.06; C -2.21 9.59 2.25; O -3.02 9.04 1.42; O 5.89 9.25 2.06; C 5.37 8.13 2.25; O 4.55 7.58 1.42; O 9.26 6.34 2.06; C 8.74 5.21 2.25; O 7.92 4.66 1.42; O 8.41 1.97 2.06; C 7.89 0.84 2.25; O 7.08 0.29 1.42; O 5.05 4.88 2.06; C 4.53 3.76 2.25; O 3.71 3.21 1.42; O 0.84 3.42 2.06; C 0.32 2.30 2.25; O -0.50 1.75 1.42"}}, {"copies": 9, "per_nm²": 7.5, "each_further_copy_eV": {"rev-vdW-DF2": 1.26, "r²SCAN+rVV10": 1.31, "optB88-vdW": 1.03, "RPBE": 2.62, "range": "1.59 eV, 102% of their mean size (0.28 eV without RPBE)", "signs": "agree"}, "mean_of_all_copies_eV": {"rev-vdW-DF2": 0.08, "r²SCAN+rVV10": 0.09, "optB88-vdW": -0.11, "RPBE": 1.14}, "in_rev-vdW-DF2": {"copies_by_their_bonds": {"O to 1 Mo; O to 2 Mo": 6, "O to 1 Mo (×2)": 2, "O to 2 Mo": 1}, "bonds_to_the_slab_Å": {"O–Mo": "2.10 to 2.52"}, "to_the_nearest_other_copy_Å": "2.51 to 2.76", "mean_bader_charge_e": -0.69, "work_function_eV": 3.79, "largest_move_of_a_slab_atom_Å": 0.25, "the_last_copy_is_bonded": "O to 1 Mo; O to 2 Mo", "the_last_copy's_wavenumbers_cm-1": "140 175 190 254 327 329 740 956 1205 1330 1565 2974", "structure_Å": "O 0.23 1.01 2.06; C 0.09 2.23 2.25; O -0.39 3.04 1.37; O 4.83 8.82 1.36; C 5.51 8.07 2.18; O 5.84 6.91 1.94; O 0.42 7.52 1.36; C -0.44 7.87 2.24; O -1.67 7.69 2.09; O 5.71 0.50 3.55; C 6.19 1.22 2.70; O 5.92 1.16 1.39; O 5.36 4.44 1.92; C 4.52 3.57 2.20; O 3.58 3.17 1.40; O 8.40 3.79 2.15; C 8.43 5.03 2.29; O 8.15 5.85 1.35; O 9.02 1.38 1.82; C 8.88 0.26 2.36; O 8.14 -0.71 1.98; O 1.46 5.00 2.01; C 2.33 5.87 2.40; O 3.36 6.24 1.81; O 1.99 -1.05 1.31; C 2.55 -0.35 2.26; O 3.30 0.61 2.05"}}, {"copies": 10, "per_nm²": 8.3, "each_further_copy_eV": {"rev-vdW-DF2": 2.69, "r²SCAN+rVV10": 2.85, "optB88-vdW": 2.58, "RPBE": 4.67, "range": "2.09 eV, 65% of their mean size (0.27 eV without RPBE)", "signs": "agree"}, "mean_of_all_copies_eV": {"rev-vdW-DF2": 0.34, "r²SCAN+rVV10": 0.36, "optB88-vdW": 0.16, "RPBE": 1.49}, "in_rev-vdW-DF2": {"copies_by_their_bonds": {"O to 1 Mo; O to 2 Mo": 5, "O to 1 Mo (×2)": 3, "O to 2 Mo": 1, "C to 1 Mo; O to 2 Mo; O to 3 Mo": 1}, "bonds_to_the_slab_Å": {"C–Mo": "2.20", "O–Mo": "2.09 to 2.30"}, "to_the_nearest_other_copy_Å": "2.44 to 2.69", "mean_bader_charge_e": -0.75, "work_function_eV": 3.98, "largest_move_of_a_slab_atom_Å": 0.3, "the_last_copy_is_bonded": "O to 1 Mo; O to 2 Mo", "the_last_copy's_wavenumbers_cm-1": "154 188 246 269 326 342 763 940 1284 1336 1513 3013", "structure_Å": "O -3.72 8.95 1.24; C -3.23 9.65 2.23; O -2.64 10.72 2.07; O 5.84 0.69 1.37; C 6.08 1.12 2.62; O 5.81 0.47 3.61; O -1.47 3.35 1.09; C -0.86 4.54 1.28; O -1.34 5.59 0.39; O 1.63 5.35 2.03; C 2.48 6.23 2.34; O 3.46 6.62 1.67; O 8.82 1.39 1.86; C 8.79 0.27 2.40; O 8.21 -0.78 1.99; O 7.87 3.74 2.19; C 8.01 4.96 2.36; O 8.03 5.79 1.37; O 4.85 8.89 1.30; C 5.55 8.20 2.15; O 5.92 7.04 1.95; O 5.19 4.67 2.07; C 4.52 3.65 2.27; O 3.80 3.08 1.36; O 0.25 0.88 2.00; C 0.80 1.92 2.51; O 1.18 2.95 1.94; O 0.38 7.63 1.34; C -0.44 7.88 2.30; O -1.66 7.64 2.22"}}, {"copies": 12, "per_nm²": 10.0, "each_further_copy_eV": {"rev-vdW-DF2": 2.72, "r²SCAN+rVV10": 2.92, "optB88-vdW": 2.56, "RPBE": 4.0, "range": "1.44 eV, 47% of their mean size (0.36 eV without RPBE)", "signs": "agree"}, "mean_of_all_copies_eV": {"rev-vdW-DF2": 0.74, "r²SCAN+rVV10": 0.79, "optB88-vdW": 0.56, "RPBE": 1.91}, "in_rev-vdW-DF2": {"copies_by_their_bonds": {"O to 1 Mo; O to 2 Mo": 4, "O to 1 Mo": 2, "C to 1 Mo; O to 2 Mo; O to 3 Mo": 2, "O to 2 Mo": 2, "O to 3 Mo": 1, "O to 1 Mo; O to 3 Mo": 1}, "bonds_to_the_slab_Å": {"C–Mo": "2.18 to 2.20", "O–Mo": "2.06 to 2.41"}, "to_the_nearest_other_copy_Å": "2.43 to 2.64", "mean_bader_charge_e": -0.77, "work_function_eV": 5.44, "largest_move_of_a_slab_atom_Å": 0.74, "the_last_copy_is_bonded": "O to 1 Mo; O to 2 Mo", "the_last_copy's_wavenumbers_cm-1": "176 193 271 318 339 363 746 974 1230 1324 1519 3037", "structure_Å": "O 5.23 1.88 1.94; C 4.68 2.08 3.13; O 5.28 2.58 4.07; O -0.85 5.81 1.02; C -2.19 5.66 1.24; O -2.66 4.64 0.35; O 4.25 5.81 3.46; C 3.77 4.93 2.76; O 3.95 4.89 1.44; O 8.11 1.06 3.39; C 7.42 0.63 2.52; O 7.66 0.85 1.16; O -1.66 2.22 1.42; C -1.33 2.92 2.47; O -0.45 3.79 2.43; O -4.35 8.11 1.54; C -4.48 7.71 2.81; O -3.75 6.93 3.38; O 2.94 8.73 2.01; C 4.04 8.24 2.24; O 4.85 7.89 1.24; O 2.84 2.66 1.08; C 1.49 2.57 1.22; O 0.92 1.49 0.35; O -2.69 10.24 1.35; C -2.06 9.45 2.17; O -1.74 8.29 1.89; O 1.38 5.52 2.14; C 1.20 6.73 2.34; O 0.78 7.56 1.44; O 11.47 0.02 2.40; C 12.04 0.37 3.54; O 13.24 0.54 3.73; O 7.61 3.45 2.12; C 6.91 4.46 2.29; O 6.68 5.33 1.35"}}, {"copies": 14, "per_nm²": 11.6, "mean_of_all_copies_eV": {"rev-vdW-DF2": 0.99, "r²SCAN+rVV10": 1.06, "optB88-vdW": 0.81, "RPBE": 2.21}, "in_rev-vdW-DF2": {"copies_by_their_bonds": {"O to 1 Mo": 4, "O to 3 Mo": 2, "O to 2 Mo": 2, "O to 1 Mo; O to 2 Mo": 2, "C to 1 Mo; O to 2 Mo; O to 3 Mo": 2, "O to 1 Mo; O to 3 Mo": 1, "C to 1 Mo; O to 2 Mo; O to 4 Mo": 1}, "bonds_to_the_slab_Å": {"C–Mo": "2.17", "O–Mo": "1.99 to 2.34"}, "to_the_nearest_other_copy_Å": "2.25 to 2.59", "mean_bader_charge_e": -0.79, "work_function_eV": 6.07, "largest_move_of_a_slab_atom_Å": 1.2, "the_last_copy_is_bonded": "C to 1 Mo; O to 2 Mo; O to 4 Mo", "the_last_copy's_wavenumbers_cm-1": "320 332 424 445 503 554 662 701 1077 1148 1283 2998", "structure_Å": "O 3.02 0.00 1.52; C 2.53 0.23 2.80; O 2.71 1.26 3.39; O -1.20 3.09 1.40; C -1.15 3.22 2.81; O -0.19 2.93 3.47; O 4.35 5.42 3.51; C 3.82 4.67 2.72; O 3.81 4.94 1.39; O 4.90 9.11 3.91; C 5.38 10.18 3.55; O 5.68 10.48 2.30; O 1.21 4.91 2.16; C 1.46 6.14 2.22; O 1.42 6.88 1.17; O 5.08 2.46 2.06; C 5.32 1.96 3.26; O 5.69 2.62 4.21; O -0.77 5.83 0.98; C -2.12 5.88 1.18; O -2.63 4.95 0.21; O 9.03 1.36 3.30; C 8.16 0.98 2.55; O 8.16 1.23 1.21; O 2.90 8.82 2.01; C 3.88 8.08 2.19; O 4.82 7.97 1.21; O 7.82 3.58 2.11; C 6.90 4.42 2.25; O 6.63 5.27 1.32; O 7.37 7.70 2.15; C 7.20 7.09 3.33; O 7.95 6.25 3.80; O -0.85 8.41 0.53; C 0.10 9.15 1.29; O -0.12 10.49 1.10; O -0.60 6.61 3.75; C -1.44 7.49 3.86; O -1.99 8.17 2.87; O 2.78 2.66 0.92; C 1.43 2.50 1.03; O 1.03 1.35 0.18"}}, {"copies": 15, "per_nm²": 12.5, "mean_of_all_copies_eV": {"rev-vdW-DF2": 1.17, "r²SCAN+rVV10": 1.24, "optB88-vdW": 1.0, "RPBE": 2.43}, "in_rev-vdW-DF2": {"copies_by_their_bonds": {"O to 1 Mo": 4, "O to 2 Mo": 3, "C to 1 Mo; O to 2 Mo; O to 3 Mo": 3, "O to 1 Mo; O to 2 Mo": 2, "C to 1 Mo; O to 2 Mo; O to 4 Mo": 1, "O to 1 Mo; O to 3 Mo": 1, "O to 3 Mo": 1}, "bonds_to_the_slab_Å": {"C–Mo": "2.15 to 2.21", "O–Mo": "2.00 to 2.39"}, "to_the_nearest_other_copy_Å": "2.40 to 2.62", "mean_bader_charge_e": -0.82, "work_function_eV": 6.2, "largest_move_of_a_slab_atom_Å": 1.36, "the_last_copy_is_bonded": "C to 1 Mo; O to 2 Mo; O to 3 Mo", "the_last_copy's_wavenumbers_cm-1": "356 393 449 457 502 609 634 688 1125 1205 1341 3087", "structure_Å": "O 10.68 -0.84 4.24; C 11.58 -0.05 3.97; O 12.25 -0.04 2.84; O 7.26 7.80 2.04; C 7.01 7.31 3.30; O 7.70 6.46 3.81; O 2.66 2.60 0.86; C 1.32 2.35 1.07; O 0.96 1.12 0.26; O -0.96 3.72 2.01; C -0.83 3.38 3.28; O 0.16 2.93 3.82; O 2.79 8.53 2.27; C 3.82 7.88 2.44; O 4.71 7.71 1.44; O 5.05 2.46 2.03; C 5.34 1.98 3.23; O 5.72 2.66 4.16; O -0.89 8.37 0.43; C 0.03 9.10 1.22; O -0.22 10.43 1.04; O 4.36 5.28 3.50; C 3.79 4.56 2.70; O 3.79 4.86 1.37; O -0.82 5.90 0.98; C -2.18 5.85 1.14; O -2.61 4.86 0.20; O 8.71 1.44 3.42; C 7.90 0.97 2.66; O 7.81 1.33 1.33; O 1.25 4.98 2.20; C 1.45 6.21 2.17; O 1.39 6.87 1.05; O 7.92 3.66 2.17; C 6.97 4.45 2.28; O 6.65 5.28 1.32; O -0.16 7.62 4.07; C -1.26 7.25 3.68; O -1.94 7.90 2.75; O 3.12 -0.03 1.61; C 2.87 0.25 2.95; O 2.83 1.36 3.41; O 10.33 1.58 1.05; C 10.32 0.25 1.22; O 9.45 -0.33 0.16"}}, {"copies": 16, "per_nm²": 13.3, "mean_of_all_copies_eV": {"rev-vdW-DF2": 1.46, "r²SCAN+rVV10": 1.56, "optB88-vdW": 1.29, "RPBE": 2.73}, "in_rev-vdW-DF2": {"copies_by_their_bonds": {"O to 1 Mo": 6, "C to 1 Mo; O to 2 Mo; O to 3 Mo": 3, "C to 1 Mo; O to 3 Mo (×2)": 2, "O to 1 Mo; O to 2 Mo": 1, "C to 1 Mo; O to 1 Mo (×2)": 1, "C to 2 Mo; O to 2 Mo (×2)": 1, "O to 2 Mo": 1, "C to 2 Mo; O to 2 Mo; O to 3 Mo": 1}, "bonds_to_the_slab_Å": {"C–Mo": "2.09 to 2.67", "O–Mo": "1.93 to 2.28"}, "to_the_nearest_other_copy_Å": "2.20 to 2.55", "mean_bader_charge_e": -0.91, "work_function_eV": 6.18, "largest_move_of_a_slab_atom_Å": 1.53, "the_last_copy_is_bonded": "O to 1 Mo", "the_last_copy's_wavenumbers_cm-1": "79 129 150 203 288 332 718 974 1058 1332 1678 2947", "structure_Å": "O 3.02 4.82 1.08; C 3.57 6.04 1.36; O 3.05 6.94 0.36; O 8.69 2.81 2.56; C 9.67 2.63 3.43; O 10.68 1.97 3.24; O -1.96 10.63 2.58; C -2.64 9.61 2.41; O -2.81 9.20 1.16; O 6.34 9.69 2.25; C 6.03 9.53 3.53; O 6.87 9.30 4.38; O 0.94 5.97 2.23; C 1.08 5.08 3.14; O 1.14 3.89 2.73; O 8.51 5.60 1.36; C 7.50 6.10 2.15; O 7.48 7.43 2.00; O 6.43 1.77 1.79; C 6.54 1.87 3.19; O 6.68 0.89 3.88; O -1.79 3.74 0.38; C -1.03 4.66 1.12; O -1.22 5.90 0.44; O 6.03 5.29 4.54; C 5.37 6.29 4.31; O 5.26 6.88 3.12; O -1.78 5.71 3.87; C -1.64 6.91 3.66; O -1.70 7.54 2.51; O 0.46 2.58 0.81; C 1.27 1.52 1.12; O 2.45 1.53 0.33; O 9.68 1.16 0.58; C 9.28 0.11 1.42; O 10.07 -1.05 1.15; O 6.95 4.08 1.01; C 5.68 4.46 1.29; O 4.98 3.63 0.32; O 0.32 8.06 0.95; C 0.26 9.39 1.23; O -0.59 10.08 0.34; O 2.40 8.37 2.65; C 1.68 8.13 3.73; O 2.12 7.54 4.70; O 3.49 3.93 4.34; C 3.48 2.89 3.73; O 3.87 2.83 2.44"}}], "denser_layers": "The search stopped once further copies bound over 3.5 eV more weakly than a lone one on PET-MAD. Beyond 14 in the cell further copies bind over 3.5 eV more weakly than a lone one in rev-vdW-DF2, so those rows are forced packings. A real layer may saturate well before that, or take up more by rebuilding the face further.", "unevenness": "In rev-vdW-DF2 these counts lie above patches of a thinner and a denser layer: 12 (0.23 eV a cell). Either the copies gather into islands, or the denser layer rebuilds the face, or the cell or the search missed a lower arrangement.", "lower_structures": ["In rev-vdW-DF2, with 16 in the cell, a start in which one of the slab's atoms left its site ended 2.07 eV a cell lower, so that layer is at best metastable."], "whether_the_methods_agree_on_further_copies": {"margin_eV": 0.05, "on_each_member's_sign": {"agree": 3, "disagree": 4}, "on_each_pair's_order": {"agree": 18, "disagree": 2, "too_close_to_tell": 1}}, "doubts": ["Some of these results are doubtful; see the notes after them."], "notes_on_the_results": {"doubts": ["With 14, 15, 16 in the cell, atoms of the slab move by up to 1.5 Å, which the listed structures don't show. So those energies include a lifting of atoms or a rebuilding of the face, which wasn't searched for itself. They can lie several eV a cell above the lowest, so no further copy's energy is listed between such a row and the next."]}, "run_times": ["a search for a fragment's layers with the learned potential PET-MAD (148 atoms): 8,192 s on 16 vCPUs (Intel Xeon).", "anneals by molecular dynamics, and relaxations with a learned potential, and not DFT, 10 runs (88 to 148 atoms): 38 to 151 s each on one shared H100.", "relaxations with a learned potential, and not DFT, 10 runs (88 to 148 atoms): 1 to 5 s each on one shared H100.", "rev-vdW-DF2 relaxation of a slab in our DFT code, 41 runs (84 to 148 atoms): 71 to 1,431 s each on 16 vCPUs (AMD EPYC, Intel Xeon).", "a run of our DFT code that needed more memory, 2 runs (88 to 140 atoms): 571 to 751 s each on 16 vCPUs (AMD EPYC).", "rev-vdW-DF2 single point on a slab in our DFT code, with a search for lower electronic states, 2 runs (88 to 140 atoms): 548 to 605 s each on 32 vCPUs (AMD EPYC, Intel Xeon).", "r²SCAN+rVV10 single point on a slab in our DFT code, with a search for lower electronic states, 11 runs (84 to 148 atoms): 220 to 813 s each on 16 vCPUs (AMD EPYC, Intel Xeon).", "optB88-vdW single point on a slab in our DFT code, with a search for lower electronic states, 11 runs (84 to 148 atoms): 70 to 349 s each on 16 vCPUs (AMD EPYC, Intel Xeon).", "RPBE single point on a slab in our DFT code, with a search for lower electronic states, 11 runs (84 to 148 atoms): 67 to 276 s each on 16 vCPUs (AMD EPYC, Intel Xeon).", "rev-vdW-DF2 single point on a slab in our DFT code, with a search for lower electronic states, 10 runs (84 to 148 atoms): 73 to 1,970 s each on 16 vCPUs (AMD EPYC, Intel Xeon).", "rev-vdW-DF2 force constants of an adsorbate by finite differences in our DFT code, 10 runs (88 to 148 atoms): 546 to 2,519 s each on 16 vCPUs (AMD EPYC, Intel Xeon)."]}